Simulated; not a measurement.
{"formula": "K4Na2BiSb", "space_group": "P-6m2", "property": "refractive index and optical absorption", "method": {"name": "r²SCAN with spin–orbit coupling, by independent particles, with the shift that would give HSE06's gap without the coupling, and without excitons, local fields or phonons", "program": "dft", "known_error": "In our tests it missed 15 measured gaps of compounds of Tl, Pb or Bi by 0.4 eV on average, mostly too low, and eight refractive indices were 4% too high."}, "notes": ["Each transition is smeared by 0.1 eV, which limits how well an onset is placed.", "The remaining notes are on the crystal's structure and ground state.", "The ground state's two gaps alone don't show whether spin–orbit coupling has inverted the bands.", "Without spin–orbit coupling, the gap in r²SCAN+rVV10 of a compound of Pb, Bi or Po can be far wider than the real one, as it is in PbTe and Bi₂Te₃.", "With spin–orbit coupling a gap in r²SCAN+rVV10 is usually too narrow, unless the bands are inverted, so it needn't be nearer the real one than the gap without."], "caution": "Some of these results are doubtful; see the notes after them.", "structure": {"cell": {"a": 5.633, "c": 10.993}, "sites": [["K", "2g", 0, 0, 0.3378], ["K", "2h", "1/3", "2/3", 0.1669], ["Na", "1e", "2/3", "1/3", 0], ["Na", "1f", "2/3", "1/3", 0.5], ["Bi", "1a", 0, 0, 0], ["Sb", "1d", "1/3", "2/3", 0.5]], "relaxed_in": "r²SCAN+rVV10", "starting_structure": "a calculated one from the Open Quantum Materials Database"}, "values": {"refractive_index_at_long_wavelengths": 2.84, "electronic_permittivity": 8.08, "refractive_index_at_589_nm": 3.02, "refractive_index_at_589_nm_by_polarisation": {"across c": 3.06, "along c": 2.93}, "birefringence_at_long_wavelengths": 0.231, "birefringence_at_589_nm": 0.126, "abbe_number": null, "onset_of_direct_absorption_at_1_per_μm_eV": 0.64, "onset_above_band_gap_eV": 0.4, "onset_of_direct_absorption_at_10_per_μm_eV": 1.68, "direct_absorption_at_589_nm_per_μm": 25, "efficiency_of_an_ideal_solar_cell_0.5_μm_thick_by_direct_absorption_percent": 2.1}, "ground_state": {"method": "r²SCAN+rVV10", "program": "dft", "energy_above_hull_meV_per_atom": 1, "magnetic_order": "none"}, "notes_on_the_results": {"notes": ["Every transition is moved up by 0.04 eV, which without the coupling would make the least direct gap 0.65 eV, as in HSE06. The coupling narrows r²SCAN's least direct gap by 0.42 eV, to 0.20 eV, which the shift makes 0.23 eV. It narrows r²SCAN's band gap by 0.42 eV, and the same change turns the 0.65 eV in HSE06 into 0.23 eV.", "Direct absorption that is under 1 per μm, but can still matter in a thick piece, begins at the least direct gap of 0.23 eV.", "Some polarisation reaches 1 per μm at 0.56 eV, and at 0.77 eV all of them do, a spread of 0.21 eV. By axis, it is first reached at 0.56 eV across c and 0.77 eV along c.", "Up to 7 eV, the mean ε₂, smoothed by 0.1 eV, has peaks of 7.4 at 2.4 eV and 8.6 at 3.4 eV.", "Light of 589 nm lies above the direct gap, so the index there is the real part of a complex one, which we haven't tested and which can change fast with the wavelength. The mean index doesn't rise from 656 nm to 486, where it is 3.21 and 2.42, so it has no Abbe number.", "Sunlight (AM1.5G) offers 69.0 mA/cm² above the band gap of 0.23 eV, of which a film 500 nm thick on a mirror, with no reflection at its front, absorbs 62.7. With only the radiative loss of a perfect absorber with that gap, a film's efficiency would be 2.1%.", "Without the coupling, by the same functional and shift, absorption would reach 1 per μm at 0.87 eV, which is 0.22 eV above its band gap of 0.65 eV; the spread between polarisations would be 0.29 eV; at 589 nm the absorption would be 19 per μm and the index 3.47; a film's efficiency would be 18.7%.", "The coupling could be strong enough here to have inverted the bands, which this crystal's symmetry wouldn't show. If it has, this isn't an ordinary insulator's spectrum."]}, "run_times": {"this_property": ["r²SCAN single point, 2 runs (8 atoms): 10 s (48 k-points) and 19 s (196 k-points) on 4 vCPUs (Intel Xeon).", "r²SCAN single point with band energies, 2 runs (8 atoms, 108 k-points): 13 s (bands at 3 k-points) and 34 s (bands at 60 k-points) on 4 vCPUs (Intel Xeon).", "HSE06 single point with band energies (8 atoms, 75 k-points, bands at 6 k-points): 30 s on 16 vCPUs (AMD EPYC).", "r²SCAN+SOC single point with band energies (8 atoms, 75 k-points, with a search for the band edges over many further k-points): 14 s on 16 vCPUs (Intel Xeon).", "r²SCAN+SOC ground state and band symmetries (8 atoms, 144 k-points): 63 s on 16 vCPUs (Intel Xeon).", "r²SCAN+SOC single point with independent-particle optics (8 atoms, 144 k-points, 9,216-point k-mesh for the optics, 188 bands): 12 min on 16 vCPUs (Intel Xeon).", "r²SCAN single point with independent-particle optics (8 atoms, 144 k-points, 9,216-point k-mesh for the optics, 94 bands): 67 s on 16 vCPUs (Intel Xeon).", "r²SCAN single point with independent-particle optics (8 atoms, 196 k-points, 94 bands, k·p interpolation between the k-points): 88 s on 4 vCPUs (Intel Xeon).", "Together these used 4.2 vCPU-hours."]}}